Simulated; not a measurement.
{"formula": "MnGaBrCl4", "space_group": "C2/m", "property": "band gap", "method": {"name": "HSE06, without phonons or spin–orbit coupling", "program": "dft"}, "notes": ["Excitations within a partly filled d shell can absorb light far below this gap.", "Coordinates of k are in the reciprocal axes of the conventional cell.", "The remaining notes are on the crystal's structure and ground state.", "r²SCAN+U+rVV10 can choose the wrong magnetic order, or give one to a crystal that really has none."], "caution": "The crystal's structure or ground state is in some doubt; see the notes after the results.", "values": {"band_gap_eV": 4.38, "gap_type": "indirect, but nearly direct", "valence_top_at": "zone-boundary point k = (0.5, 0.5, 0)", "conduction_bottom_at": "Γ", "least_direct_gap_eV": 4.4, "least_direct_gap_at": "Γ", "sizes_of_the_largest_moments_within_atomic_spheres_μB": {"Mn": 4.44}}, "structure": {"cell": {"a": 12.105, "b": 7.089, "c": 10.352, "beta": 116.9}, "sites": [["Mn", "4i", 0.0418, 0, 0.1837], ["Ga", "4i", 0.3879, 0, 0.6503], ["Br", "4i", 0.1674, 0, 0.0458], ["Cl", "4i", 0.301, 0, 0.7885], ["Cl", "4i", 0.2733, 0, 0.4158], ["Cl", "8j", -0.0154, 0.2557, 0.3045]], "relaxed_in": "r²SCAN+U+rVV10 (U = 1.7 eV on Mn)", "starting_structure": "a calculated one from the Alexandria database"}, "ground_state": {"method": "r²SCAN+U+rVV10", "program": "dft", "energy_above_hull_meV_per_atom": 54, "band_gap_eV": 3.63, "magnetic_order": "antiferromagnetic"}, "notes_on_the_results": {"notes": ["The remaining notes are on the crystal's structure and ground state.", "The crystal's relaxation moved far from the starting structure."], "on_the_method": {"known_error": "We have no test on such salts of divalent manganese, and in our tests on ten ionic halides without moments, to which it gave 4 to 6 eV, HSE06 was 1.1 to 2.6 eV narrower than the measured band gap."}}, "run_times": {"this_property": ["HSE06 single point with band energies (14 atoms, 15 k-points, bands at 5 k-points, spin-polarised): 25 s on 16 vCPUs (AMD EPYC)."]}}